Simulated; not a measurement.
{"material": "amorphous SiO₂/largely crystalline HfO₂ with an oxide layer of 75% Dy and 25% Ti", "family": "dipole layers between amorphous silica and largely crystalline hafnia", "design": {"dopant": "Dy", "codopant": "Ti", "share": 25}, "added_cations_1e14_per_cm2": {"Dy": 5.44, "Ti": 1.81}, "method": "Learned potentials made this structure. NEP89 quenched the two films, and PET-MAD relaxed them, and then, with every mass set to 25 u, melted the middle of the stack at 5000 K, held it at 3200 K for 4.5 ps, cooled it to 1400 K in 9 ps and then to 100 K, and relaxed it. r²SCAN in our DFT code at 500 eV (PAW, Γ point, dipole correction) then relaxed it for up to 12 steps, towards 0.12 eV/Å. Atoms tagged 0 stayed where the potentials put them, and those tagged 2 moved as one body. The undoped stacks' and crystalline oxides' values were calculated beforehand in our DFT code, with the same PAW files. A threshold shift is the vacuum step of a blank, which is the same stack with a layer of HfO₂, less this stack's. The learned potential is poor for open 4f shells, so it melted Y in place of Dy, and only the DFT relaxation tells the two apart. There Dy is trivalent, with its 4f electrons held in the core, so their levels are left out of the gap.", "check_against_measurements": "This method missed its check: for six elements, differences between mean shifts were 0.32 V off, where 0.25 was allowed and predicting no change gives 0.44. That supports a large change's direction, and not its size. The other quantities are unchecked. Measured with Dy alone, in other stacks: about −0.25 V from a 1 nm cap, of which an unknown share reached the interface (Van Elshocht et al., Journal of Vacuum Science and Technology B 27, 209, 2009). Measured with Ti alone, in other stacks: about +0.25 V for 1 nm of its oxide (Maeng et al., Applied Physics Letters 96, 082905, 2010).", "limits": "There is no silicon channel, gate metal or fixed charge, and the layer was put at the interface by hand. The potentials have no explicit long-range electrostatics. PET-MAD's energies favour large dipoles more than r²SCAN's do, so it probably exaggerates differences between layers. The slab's free faces can set its gap. The melt's height is fixed by an assumed volume for each oxide, which the added thickness mostly repeats.", "note": "This is one small glass. Its step scatters from glass to glass by 0.6 to 1.2 V, depending on the layer, so only the mean of many is a prediction. A state's shares are as our DFT code divides it among the atoms, and another division would give other shares.", "caution": "Some of these results are doubtful; see the notes after them.", "zero_of_the_shifts": "The blank only adds HfO₂ to HfO₂, which should shift nothing, yet its vacuum step lies 0.26 ± 0.05 V from that of the stack with no layer, for an unknown cause. So the zero of these shifts is unsure by about that much, and those from the blank were mostly more negative than the measured ones. This layer's mean shift is negative from the blank and positive from the stack with no layer, so the calculation doesn't show which way it moves a threshold.", "threshold_shift_of_all_cells_V": {"mean": -0.188, "standard_error": 0.069, "cells": 127, "mean_from_the_stack_with_no_layer": 0.077}, "r2SCAN": {"vacuum_step_hafnia_less_silica_eV": -2.43, "slab_gap_eV": 2.972, "highest_filled_state_shares": {"Si": 0.04, "O": 0.95, "Hf": 0.0, "Dy": 0.01, "Ti": 0.0}, "lowest_empty_state_shares": {"Si": 0.01, "O": 0.23, "Hf": 0.07, "Dy": 0.02, "Ti": 0.68}, "threshold_shift_V": 1.034, "largest_force_left_eV_per_angstrom": 0.265, "dopants": {"Dy": {"effective_coordination_number": 5.3, "oxygen_bond_angstrom": 2.289, "share_of_its_oxygens_on_Si": 0.38, "share_of_its_oxygens_on_Hf": 0.54}, "Ti": {"effective_coordination_number": 3.94, "oxygen_bond_angstrom": 1.836, "share_of_its_oxygens_on_Si": 0.5, "share_of_its_oxygens_on_Hf": 0.25}}, "Si_O_Si_bridges": 42, "oxygens_on_one_Si": 12, "O_O_bonds": 0}, "structure_from_the_learned_potentials": {"cell_angstrom": [10.5, 10.5, 29.0], "elements": "Si O O Si O O O O O O O O O O Si O O O O Si O Si O Si O O O Si O O Si O Si Si O O O O O Si O O Si Si Si Si Si O O O O O O Si Si O O O Si Si Si Si O O O O O O Si Si O O O O Hf O O Hf Hf O O Hf O O O O O Hf Hf O O Hf Hf O O Hf O O O O O Hf O O O Hf Hf Hf O O Hf O O O Hf O O O O O O O O Hf O Hf Hf Hf Hf O O O O O O O O Hf Hf Hf Hf O O O O Dy O O Ti O Dy O Dy O O Dy O O Ti O Dy O Dy O O", "tags": "100111110011010010000000101011011001100100010100000110010011110011111001221221222221111112221121211121212221121212221122112211212111221212221111111111111111111111111", "positions_angstrom": [[6.056, 4.934, 9.775], [6.033, 1.217, 6.306], [3.886, 8.082, 8.622], [4.503, 4.435, 12.335], [0.566, 2.481, 11.413], [0.964, 6.154, 11.996], [0.858, 3.973, 13.882], [7.111, 5.948, 10.41], [4.447, 2.524, 8.032], [1.002, 2.716, 5.269], [2.25, 0.518, 13.992], [8.189, 3.041, 11.814], [8.086, 0.843, 7.992], [9.847, 7.742, 13.584], [3.244, 1.565, 8.562], [6.092, 9.52, 7.838], [3.053, 3.687, 12.266], [9.304, 9.105, 8.041], [6.905, 5.936, 6.034], [1.547, 9.244, 5.873], [5.449, 5.414, 8.285], [9.769, 4.477, 8.502], [0.288, 3.91, 7.401], [2.596, 6.413, 5.996], [6.654, 3.353, 9.732], [10.462, 9.365, 5.594], [0.171, 0.554, 9.418], [6.982, 0.121, 7.008], [6.159, 6.68, 14.969], [4.762, 4.894, 10.807], [2.14, 1.703, 5.884], [0.144, 5.299, 9.666], [4.955, 6.955, 13.941], [4.805, 9.402, 8.809], [7.857, 9.764, 5.94], [7.815, 5.301, 13.331], [4.004, 8.063, 14.718], [8.753, 5.523, 7.811], [1.642, 5.239, 5.398], [2.529, 10.026, 12.767], [5.622, 3.816, 6.133], [9.032, 7.354, 5.977], [8.516, 5.862, 6.247], [8.018, 2.584, 10.259], [4.952, 2.414, 6.482], [1.166, 1.23, 10.562], [9.152, 8.893, 6.405], [4.192, 6.049, 5.976], [2.104, 0.169, 5.332], [2.278, 7.878, 5.291], [9.487, 4.816, 5.386], [2.554, 1.871, 9.958], [1.689, 0.017, 11.465], [5.515, 5.344, 6.649], [2.284, 7.912, 8.373], [5.327, 9.354, 10.326], [2.138, 6.531, 7.551], [2.01, 1.713, 7.52], [9.145, 0.14, 9.001], [0.881, 7.313, 13.258], [0.349, 6.724, 10.434], [7.431, 3.746, 13.047], [3.814, 0.082, 8.4], [1.738, 9.137, 7.476], [9.156, 3.225, 9.281], [8.34, 0.945, 10.291], [5.793, 3.581, 12.865], [4.146, 9.94, 12.519], [5.462, 9.157, 11.942], [0.465, 4.179, 5.811], [3.65, 2.209, 5.534], [5.291, 7.558, 12.456], [7.175, 10.009, 23.665], [1.927, 2.998, 23.682], [7.314, 8.21, 19.545], [1.928, 10.003, 23.67], [4.371, 6.495, 23.731], [2.037, 8.179, 19.562], [5.8, 2.998, 22.19], [9.615, 3.002, 23.728], [7.175, 3.005, 23.658], [0.555, 10.003, 22.198], [9.616, 6.505, 23.722], [4.202, 5.566, 13.508], [3.386, 8.411, 17.705], [8.426, 10.004, 19.763], [3.388, 2.704, 19.494], [4.571, 2.766, 17.536], [7.121, 4.939, 19.508], [1.927, 6.505, 23.68], [4.371, 2.993, 23.726], [0.557, 3.004, 22.207], [2.501, 4.608, 19.617], [0.9, 2.958, 20.061], [9.94, 4.753, 21.913], [4.683, 9.915, 18.399], [1.964, 8.251, 21.718], [1.112, 4.733, 18.102], [5.949, 10.001, 20.074], [6.575, 5.728, 17.723], [7.212, 8.252, 21.713], [9.884, 6.419, 18.482], [9.938, 8.254, 21.907], [9.576, 7.557, 10.793], [1.966, 4.755, 21.725], [8.47, 8.253, 23.295], [3.219, 1.246, 23.303], [7.162, 1.18, 19.599], [0.764, 6.515, 20.076], [7.213, 4.761, 21.709], [2.191, 1.107, 19.603], [4.37, 9.995, 23.729], [5.902, 8.328, 18.067], [9.616, 10.003, 23.721], [8.466, 1.253, 23.292], [7.21, 1.254, 21.707], [5.984, 0.98, 17.944], [3.274, 6.549, 19.574], [9.939, 1.256, 21.908], [4.684, 1.246, 21.907], [3.289, 9.89, 19.857], [9.545, 6.128, 16.452], [4.689, 4.749, 21.916], [3.219, 8.245, 23.304], [6.37, 3.04, 19.957], [4.673, 6.568, 18.019], [8.467, 4.753, 23.295], [9.868, 9.978, 18.393], [5.801, 9.999, 22.196], [3.414, 0.845, 17.63], [8.726, 1.683, 18.409], [5.908, 6.55, 20.058], [1.963, 1.258, 21.719], [4.687, 8.247, 21.913], [8.445, 6.529, 19.896], [7.177, 6.504, 23.674], [8.927, 4.434, 18.645], [0.558, 6.504, 22.204], [5.806, 6.499, 22.201], [3.222, 4.746, 23.309], [10.314, 3.021, 18.311], [1.438, 9.234, 15.863], [8.736, 8.19, 18.02], [0.807, 1.085, 18.117], [10.38, 2.823, 16.336], [7.857, 7.226, 12.025], [0.63, 8.164, 18.077], [0.734, 9.932, 20.056], [1.282, 3.974, 12.23], [1.501, 7.646, 9.76], [8.13, 1.797, 16.161], [6.344, 3.219, 16.658], [1.581, 4.685, 15.822], [7.87, 3.048, 14.465], [3.191, 6.176, 16.584], [1.79, 1.081, 15.949], [6.993, 9.306, 12.358], [4.278, 4.592, 18.423], [2.677, 7.876, 15.889], [3.051, 3.03, 16.241], [7.469, 5.162, 15.709], [1.908, 8.497, 12.914], [9.916, 8.245, 15.724], [9.298, 10.334, 16.418], [1.393, 6.757, 14.756]]}, "structure_after_r2SCAN": {"cell_angstrom": [10.5, 10.5, 29.0], "elements": "Si O O Si O O O O O O O O O O Si O O O O Si O Si O Si O O O Si O O Si O Si Si O O O O O Si O O Si Si Si Si Si O O O O O O Si Si O O O Si Si Si Si O O O O O O Si Si O O O O Hf O O Hf Hf O O Hf O O O O O Hf Hf O O Hf Hf O O Hf O O O O O Hf O O O Hf Hf Hf O O Hf O O O Hf O O O O O O O O Hf O Hf Hf Hf Hf O O O O O O O O Hf Hf Hf Hf O O O O Dy O O Ti O Dy O Dy O O Dy O O Ti O Dy O Dy O O", "tags": "100111110011010010000000101011011001100100010100000110010011110011111001221221222221111112221121211121212221121212221122112211212111221212221111111111111111111111111", "positions_angstrom": [[5.991, 4.821, 9.739], [6.033, 1.217, 6.306], [3.886, 8.082, 8.622], [4.361, 4.318, 12.227], [0.456, 2.441, 11.247], [0.816, 6.167, 11.867], [0.456, 3.928, 13.566], [7.039, 5.806, 10.42], [4.447, 2.524, 8.032], [1.002, 2.716, 5.269], [2.069, 0.403, 13.945], [8.086, 2.897, 11.783], [8.086, 0.843, 7.992], [9.562, 7.67, 13.357], [3.244, 1.565, 8.562], [6.092, 9.52, 7.838], [2.851, 3.717, 12.203], [9.304, 9.105, 8.041], [6.905, 5.936, 6.034], [1.547, 9.244, 5.873], [5.449, 5.414, 8.285], [9.769, 4.477, 8.502], [0.288, 3.91, 7.401], [2.596, 6.413, 5.996], [6.601, 3.249, 9.682], [10.462, 9.365, 5.594], [0.182, 0.54, 9.3], [6.982, 0.121, 7.008], [6.17, 6.818, 14.727], [4.651, 4.791, 10.711], [2.14, 1.703, 5.884], [0.152, 5.257, 9.661], [4.834, 6.892, 13.828], [4.805, 9.402, 8.809], [7.857, 9.764, 5.94], [7.534, 5.096, 13.25], [3.751, 7.802, 14.688], [8.753, 5.523, 7.811], [1.642, 5.239, 5.398], [2.356, 9.948, 12.708], [5.622, 3.816, 6.133], [9.032, 7.354, 5.977], [8.516, 5.862, 6.247], [7.987, 2.503, 10.204], [4.952, 2.414, 6.482], [1.13, 1.193, 10.472], [9.152, 8.893, 6.405], [4.192, 6.049, 5.976], [2.104, 0.169, 5.332], [2.278, 7.878, 5.291], [9.487, 4.816, 5.386], [2.561, 1.826, 9.972], [1.555, -0.042, 11.4], [5.515, 5.344, 6.649], [2.284, 7.912, 8.373], [5.311, 9.379, 10.332], [2.138, 6.531, 7.551], [2.01, 1.713, 7.52], [9.155, 0.101, 8.956], [0.61, 7.267, 13.102], [0.238, 6.743, 10.338], [7.192, 3.538, 12.949], [3.814, 0.082, 8.4], [1.738, 9.137, 7.476], [9.107, 3.232, 9.268], [8.37, 0.868, 10.27], [5.58, 3.326, 12.659], [3.972, 9.861, 12.494], [5.301, 9.096, 11.93], [0.465, 4.179, 5.811], [3.65, 2.209, 5.534], [5.03, 7.491, 12.319], [6.423, 9.653, 23.375], [1.175, 2.642, 23.392], [6.622, 7.845, 19.267], [1.176, 9.646, 23.38], [3.619, 6.139, 23.441], [1.326, 7.867, 19.277], [5.048, 2.642, 21.901], [8.863, 2.646, 23.438], [6.423, 2.649, 23.368], [-0.197, 9.647, 21.908], [8.864, 6.149, 23.432], [4.262, 5.409, 13.464], [2.696, 8.1, 17.501], [7.699, 9.667, 19.486], [2.652, 2.394, 19.297], [3.864, 2.479, 17.327], [6.395, 4.579, 19.156], [1.175, 6.149, 23.391], [3.619, 2.637, 23.436], [-0.195, 2.648, 21.917], [1.786, 4.29, 19.373], [0.13, 2.614, 19.769], [9.188, 4.397, 21.623], [3.983, 9.596, 18.14], [1.212, 7.894, 21.428], [0.405, 4.45, 17.882], [5.215, 9.692, 19.796], [5.858, 5.425, 17.411], [6.46, 7.896, 21.423], [9.207, 6.082, 18.218], [9.186, 7.898, 21.617], [9.397, 7.486, 10.659], [1.214, 4.399, 21.435], [7.718, 7.897, 23.005], [2.467, 0.889, 23.014], [6.464, 0.831, 19.301], [0.025, 6.218, 19.802], [6.461, 4.404, 21.419], [1.469, 0.788, 19.338], [3.618, 9.639, 23.439], [5.205, 8.002, 17.826], [8.864, 9.647, 23.431], [7.714, 0.897, 23.002], [6.458, 0.898, 21.417], [5.378, 0.561, 17.592], [2.542, 6.229, 19.344], [9.187, 0.9, 21.618], [3.932, 0.89, 21.617], [2.568, 9.573, 19.599], [9.066, 5.831, 16.157], [3.937, 4.393, 21.626], [2.467, 7.889, 23.014], [5.642, 2.674, 19.642], [3.979, 6.255, 17.813], [7.715, 4.397, 23.006], [9.158, 9.658, 18.13], [5.049, 9.643, 21.906], [2.734, 0.578, 17.426], [8.006, 1.374, 18.082], [5.198, 6.188, 19.773], [1.211, 0.902, 21.429], [3.935, 7.891, 21.623], [7.724, 6.127, 19.603], [6.425, 6.148, 23.385], [8.174, 4.111, 18.177], [-0.194, 6.148, 21.914], [5.054, 6.143, 21.911], [2.47, 4.39, 23.019], [9.629, 2.7, 17.953], [0.919, 8.993, 15.622], [8.048, 7.827, 17.784], [0.089, 0.747, 17.858], [10.001, 2.57, 16.049], [7.688, 7.109, 11.988], [-0.061, 7.866, 17.777], [0.009, 9.591, 19.785], [1.083, 3.99, 11.986], [1.413, 7.673, 9.719], [7.142, 1.349, 15.93], [5.604, 2.866, 16.439], [0.934, 4.472, 15.599], [7.441, 2.848, 14.425], [2.58, 5.913, 16.356], [1.145, 0.885, 15.739], [6.787, 9.204, 12.487], [3.611, 4.279, 18.242], [2.211, 7.654, 15.621], [2.388, 2.809, 16.056], [7.018, 4.956, 15.51], [1.691, 8.437, 12.894], [9.389, 7.996, 15.504], [8.633, 9.993, 16.185], [0.989, 6.564, 14.543]]}, "notes_on_the_results": {"known_limit": "Where our DFT code holds a lanthanide's 4f shell in the core, it uses pslibrary's PAW files with an added f projector. That projector was set by agreement with VASP, so a repeat in VASP isn't wholly independent. "}, "run_times": ["melt and quench of 2 cells with the learned potential PET-MAD, 64 runs (165 atoms): 1,990 to 5,839 s each on 4 vCPUs (AMD EPYC, Intel Xeon).", "r²SCAN relaxation in our DFT code, 128 runs (165 atoms): 114 to 1,464 s each on 16 vCPUs (AMD EPYC, Intel Xeon).", "HSE06 single point in our DFT code, 4 runs (165 atoms): 517 to 882 s each on 16 vCPUs (AMD EPYC)."]}